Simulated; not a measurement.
{"formula": "LaRuGe", "space_group": "P4/nmm", "property": "electron–phonon coupling and superconductivity", "method": {"name": "Harmonic phonons and their coupling to the electrons by linear response in r²SCAN, without spin–orbit coupling, and then the isotropic Eliashberg equations, with an assumed μ* of 0.13, the conventional value (arXiv:cond-mat/9604124), which we take at the phonons' root mean square energy", "program": "dft", "known_error": "In our tests on 39 superconductors it gave 0.3 to 5.5 times the measured transition temperature, and typically 1.3 times, on 20 its λ was typically 1.5 times the value inferred from experiment, and a few metals that hardly superconduct, or don't, got transitions of up to 12 K."}, "notes": ["The mesh of phonons stands for a supercell 11 Å wide. The electrons' smearing of 0.4 eV, with which the phonons were calculated, can hide a weak charge-density wave. For the sums over the Fermi surface, the phonons and their coupling were interpolated onto a much denser mesh.", "Our own script gets the gap at 0 K, which is Δ and not 2Δ, from the isotropic transition by Mitrović's fit, the coherence length from that gap, and the penetration depth from λ and the plasma energy, as means over directions for a crystal without defects."], "caution": "Some of these results are doubtful; see the notes after them.", "structure": {"origin_choice": 2, "cell": {"a": 4.338, "c": 7.078}, "sites": [["La", "2c", 0.25, 0.25, 0.3073], ["Ru", "2a", 0.75, 0.25, 0], ["Ge", "2c", 0.25, 0.25, 0.8193]], "relaxed_in": "r²SCAN", "starting_structure": "a calculated one from the Materials Project"}, "values": {"electron_phonon_coupling_lambda": 0.57, "lambda_by_the_element_that_moves": {"La": 0.26, "Ru": 0.16, "Ge": 0.15}, "three_lowest_branches_share_of_lambda_percent": 39, "most_strongly_coupled_share_of_the_zone_that_gives_half_of_lambda_percent": 45, "superconducting_temperature_K": 1.7, "superconducting_temperature_at_other_mu_star_K": {"0.10": 2.5, "0.16": 1.0}, "superconducting_temperature_anisotropic_K": 1.9, "superconducting_temperature_by_mcmillans_formula_K": 1.9, "superconducting_temperature_by_allen_and_dynes_formula_K": 1.9, "superconducting_gap_meV": 0.25, "gap_spread_percent": 46, "london_penetration_depth_nm": 76, "coherence_length_nm": 170, "sommerfeld_coefficient_with_phonon_enhancement_mJ_per_K2_per_mol_of_formula_units": 9.7, "states_of_both_spins_at_fermi_level_per_eV_per_atom": 0.87, "plasma_energy_eV": 3.2, "root_mean_square_fermi_speed_1e6_m_per_s": 0.32, "coupling_weighted_logarithmic_mean_phonon_energy_meV": 12, "coupling_weighted_root_mean_square_phonon_energy_meV": 15, "lambda_times_mean_square_phonon_energy_meV2": 130, "phonon_energy_below_which_half_of_lambda_lies_meV": 12, "highest_phonon_energy_meV": 30}, "ground_state": {"method": "r²SCAN", "program": "dft", "energy_above_hull_meV_per_atom": 0, "magnetic_order": "none"}, "notes_on_the_results": {"notes": ["The density of states is averaged over much less than 0.1 eV, and a mean over that range differs from it.", "The anisotropic transition temperature is from equations that let the gap vary over the Fermi surface, and follow the density of states away from the Fermi level. At a quarter of that temperature, the middle 90% of the states at the Fermi level have gaps of 0.23 to 0.35 meV, a spread of 46% of their mean.", "With an eighth of the points on the mesh for the Fermi surface, λ comes out within 1%, and the transition within 0.1 K. The full mesh's density of states is within 3% of the converged one. The phonons' own mesh wasn't refined. At q = (0, 0, 0.5), q = (0.5, 0, 0.5) and q = (0.5, 0.5, 0.5) in the reciprocal axes of the cell that is given, where a distortion would double the primitive cell, the phonons are merely interpolated, so an instability there could be missed."]}, "run_times": {"this_property": ["r²SCAN single point, 2 runs (6 atoms): 6 s (64 k-points) and 14 s (640 k-points) on 4 vCPUs (Intel Xeon).", "r²SCAN relaxation (6 atoms, 294 k-points, 2 steps): 10 s on 4 vCPUs (Intel Xeon).", "r²SCAN DFPT electron–phonon coupling with its ground state, Boltzmann resistivity and Eliashberg equations (6 atoms, 216 k-points, 8-point q-mesh, 4,096-point fine k- and q-mesh): 44 min on 16 vCPUs (Intel Xeon).", "Together these used 12 vCPU-hours."]}}